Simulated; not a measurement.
{"formula": "SrGa2Al3", "space_group": "C2/m", "property": "electric field gradients and quadrupole couplings", "method": {"name": "r²SCAN", "program": "dft", "known_error": "In our tests on 74 crystals, 83 quadrupole couplings of various elements lay typically 10% from the measured ones, and within 25% four times in five, though small ones can be far off."}, "notes": ["The gradients are for atoms at rest. Vzz is the tensor's principal value of largest size. A coupling is the size of eQVzz/h, for the isotope's tabulated quadrupole moment Q (Stone, IAEA, INDC(NDS)-0833, 2021). A site's number counts its element's sites in the structure's order."], "caution": "Some of these results are doubtful; see the notes after them.", "values": {"sites": {"Sr": {"Vzz_1e21_V_per_m2": 0.7, "asymmetry": 0.82, "isotope": "87Sr", "quadrupole_coupling_size_MHz": 5.14, "highest_NQR_line_MHz": 0.808}, "Ga1": {"Vzz_1e21_V_per_m2": -3.14, "asymmetry": 0.77, "isotope": "69Ga", "quadrupole_coupling_size_MHz": 13.0, "highest_NQR_line_MHz": 7.11}, "Ga2": {"Vzz_1e21_V_per_m2": -1.02, "asymmetry": 0.56, "isotope": "69Ga", "quadrupole_coupling_size_MHz": 4.21, "highest_NQR_line_MHz": 2.22}, "Al1": {"Vzz_1e21_V_per_m2": -0.76, "asymmetry": 0.5, "Vzz_axis": "at 27° to its shortest bond (to Ga)", "isotope": "27Al", "quadrupole_coupling_size_MHz": 2.69, "highest_NQR_line_MHz": 0.773}, "Al2": {"Vzz_1e21_V_per_m2": 0.72, "asymmetry": 0.48, "Vzz_axis": "along b", "isotope": "27Al", "quadrupole_coupling_size_MHz": 2.56, "highest_NQR_line_MHz": 0.736}, "Al3": {"Vzz_1e21_V_per_m2": -0.93, "asymmetry": 0.95, "Vzz_axis": "at 28° to its shortest bond (to Ga)", "isotope": "27Al", "quadrupole_coupling_size_MHz": 3.31, "highest_NQR_line_MHz": 0.882}}}, "structure": {"cell": {"a": 16.345, "b": 4.238, "c": 7.985, "beta": 115.84}, "sites": [["Sr", "4i", 0.1497, 0, 0.0609], ["Ga", "4i", 0.1959, 0, 0.6877], ["Ga", "4i", 0.4811, 0, 0.8302], ["Al", "4i", 0.0425, 0, 0.3831], ["Al", "4i", 0.3166, 0, 0.5503], ["Al", "4i", 0.4167, 0, 0.3411]], "relaxed_in": "r²SCAN", "starting_structure": "a calculated one from the Alexandria database"}, "ground_state": {"method": "r²SCAN", "program": "dft", "energy_above_hull_meV_per_atom": 77, "magnetic_order": "none"}, "notes_on_the_results": {"notes": ["At Al1, a coarser mesh of k-points changes the gradient by 10%.", "At Al2, a coarser mesh of k-points changes the gradient by 5%.", "At Al3, a coarser mesh of k-points changes the gradient by 11%.", "By Löwdin's projections, Al1's p orbital along the axis of Vzz holds 0.69 electrons, and the two across it 0.65 each on average; Al2's p orbital along the axis of Vzz holds 0.63 electrons, and the two across it 0.67 each on average; Al3's p orbital along the axis of Vzz holds 0.69 electrons, and the two across it 0.65 each on average. These counts move charge from anions to cations, so they compare only between sites with like neighbours, and to about 0.03 electron. In our tests an imbalance of under 0.2 electron followed the gradient poorly.", "At Sr, Ga1 and Ga2, a coarser mesh of k-points may change the gradient by up to a quarter, or by 0.04 × 10²¹ V/m² where it is small.", "Where the asymmetry is near 1, Vzz's sign and axis say little."]}, "run_times": {"this_property": ["r²SCAN single point with electric field gradients, 2 runs (12 atoms): 14 s (384 k-points) and 21 s (864 k-points) on 16 vCPUs.", "r²SCAN single point (12 atoms, 384 k-points): 11 s on 16 vCPUs (AMD EPYC).", "Together these used 12 vCPU-minutes."]}}